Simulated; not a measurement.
{"formula": "Ga2SbAs", "space_group": "P-4m2", "property": "piezoelectric response", "method": {"name": "r²SCAN+rVV10, from the Berry phases and stresses of strained cells, the Born charges and the vibrations at Γ, at 0 K, with the response to a field in r²SCAN", "program": "dft", "known_error": "In our tests of r²SCAN on three crystals like wurtzite, d₃₃ was 2 to 20% from the measured one, and a soft crystal's coefficients, or those whose electrons' and atoms' parts largely cancel, can be much further off."}, "notes": ["The coefficients are the independent ones of one domain, in Voigt's notation, with x along a and y in the plane of a and b. e is for a held strain, and d for a free crystal.", "The remaining notes are on the crystal's structure and ground state.", "The ground state's two gaps alone don't show whether spin–orbit coupling has inverted the bands.", "With spin–orbit coupling a gap in r²SCAN+rVV10 is usually too narrow, unless the bands are inverted, so it needn't be nearer the real one than the gap without."], "caution": "Some of these results are doubtful; see the notes after them.", "values": {"largest_longitudinal_e_C_per_m2": 0.31, "largest_longitudinal_d_pC_per_N": 3.1, "largest_shear_d_pC_per_N": 5.4, "size_of_hydrostatic_d_pC_per_N": 0.0, "largest_longitudinal_g_mV_m_per_N": 21.6, "largest_thickness_coupling_k2_percent": 0.5, "largest_shear_thickness_coupling_k2_percent": 1.0, "largest_clamped_film_e31f_C_per_m2": 0.27, "largest_harvesting_figure_GPa": 0.5, "e_C_per_m2": {"e15": -0.27, "e31": -0.26}, "d_pC_per_N": {"d15": -5.4, "d31": -2.6}, "elastic_constants_GPa": {"C11": 124, "C12": 22.0, "C13": 45.2, "C33": 102, "C44": 50.0, "C66": 28.3}}, "structure": {"cell": {"a": 4.157, "c": 5.88}, "sites": [["Ga", "2g", 0, 0.5, 0.2672], ["Sb", "1a", 0, 0, 0], ["As", "1c", 0.5, 0.5, 0.5]], "relaxed_in": "r²SCAN+rVV10", "starting_structure": "an ordered model of a disordered alloy, made by putting other elements into a structure from the Materials Project or the Crystallography Open Database and relaxing it with the learned potential PET-OMat"}, "ground_state": {"method": "r²SCAN+rVV10", "program": "dft", "energy_above_hull_meV_per_atom": 35, "magnetic_order": "none"}, "notes_on_the_results": {"notes": ["The longitudinal e is largest in size along (x, y, z) = (0.82, 0.00, 0.58), at −0.31 C/m². Of that, −0.87 comes from the electrons with the atoms held, and +0.56 from the atoms' shifts, to which the vibration at 245 cm⁻¹ (54% Ga and 37% As, by kinetic energy) gives +0.38.", "A plate's most nearly longitudinal thickness vibration has a coupling k² of up to 0.5%, with the plate's normal along (x, y, z) = (0.82, 0.00, 0.58). Along it, the static permittivity with the cell held is 15.9, and the stiffness against stretching is 131 GPa. A shear thickness vibration's k² is up to 1.0%, with the normal along a. Its motion is along (x, y, z) = (0.00, 0.00, 1.00), with an e of 0.27 C/m² in size and a stiffness at zero field of 50.0 GPa. The static permittivity along that normal is 15.9.", "In a film that its substrate holds in the plane, the transverse coefficient e₃₁,f, which is the charge on its faces for a stretch in the plane, is up to 0.27 C/m² in size, with the film's normal along the lattice's [110]. With that normal, e₃₁,f is −0.27 C/m² for a stretch along (x, y, z) = (0.50, −0.50, 0.71), against +0.27 for one across that. Of the −0.27, −0.74 comes from the electrons with the atoms held, and +0.47 from the atoms' shifts, to which the vibration at 245 cm⁻¹ (54% Ga and 37% As, by kinetic energy) gives +0.49. The harvesting figure e₃₁,f²/ε is up to 0.5 GPa, with the normal along the lattice's [110], where the film's relative permittivity is 15.9.", "In size, the largest longitudinal d is 3.1 pC/N, along (x, y, z) = (0.82, 0.00, 0.58). The largest voltage coefficient g of a plate with electrodes on its faces, which is d over the free crystal's permittivity, both along its normal, is 21.6 mV m/N, along (x, y, z) = (0.82, 0.00, 0.58). The largest shear coefficient of any cut is 5.4 pC/N in size, with the field along a, and the shear in a plane that contains the field. The crystal isn't polar, so an equal pressure on all sides gives no polarisation.", "The electrons' and the atoms' parts largely cancel, so e and the figures that follow from it are rough.", "Spin–orbit coupling more than halves the gap in r²SCAN+rVV10, so these values, which leave it out, may be far off.", "The remaining notes are on the crystal's structure and ground state.", "In r²SCAN+rVV10, a gap as narrow as this crystal's is often half the real one, or less."]}, "run_times": {"this_property": ["r²SCAN+rVV10 finite-difference Γ-point phonons with their ground state (4 atoms, 392 k-points): 18 s on 16 vCPUs (AMD EPYC).", "r²SCAN DFPT permittivity and Born charges with their ground state (4 atoms, 392 k-points, 4,400-point k-mesh for the density and further k-points of its own for the field's response): 1.7 min on 4 vCPUs (AMD EPYC).", "r²SCAN+rVV10 single point with Berry-phase polarisation, 5 runs (4 atoms, 968 k-points): 33 to 80 s each on 4 vCPUs (AMD EPYC), summing to 4.6 min.", "Together these used 30 vCPU-minutes."]}}